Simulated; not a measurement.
{"formula": "Ca2CdSbP", "space_group": "Cmc2_1", "property": "electric field gradients and quadrupole couplings", "method": {"name": "r²SCAN+rVV10", "program": "dft", "known_error": "In our tests on 74 crystals, 83 quadrupole couplings of various elements lay typically 10% from the measured ones, and within 25% four times in five, though small ones can be far off."}, "notes": ["The gradients are for atoms at rest. Vzz is the tensor's principal value of largest size. A coupling is the size of eQVzz/h, for the isotope's tabulated quadrupole moment Q (Stone, IAEA, INDC(NDS)-0833, 2021). A site's number counts its element's sites in the structure's order.", "Spin–orbit coupling is left out, which can move the gradients at and beside Sb. In our tests it moved some heavy elements' by next to nothing, and Bi's in Bi₂Se₃ by over half.", "The remaining notes are on the crystal's structure and ground state.", "Without spin–orbit coupling, a narrow gap in r²SCAN+rVV10 of a compound of Sb, Te, Hg or Tl can be too wide as well as too narrow."], "structure": {"cell": {"a": 4.376, "b": 17.193, "c": 6.897}, "sites": [["Ca", "4a", 0, 0.0216, 0], ["Ca", "4a", 0, 0.1859, 0.2925], ["Cd", "4a", 0, 0.403, 0.1575], ["Sb", "4a", 0, 0.1811, 0.7917], ["P", "4a", 0, 0.4416, 0.7837]], "relaxed_in": "r²SCAN+rVV10", "starting_structure": "a calculated one, made by putting other elements into a structure from the Materials Project or the Crystallography Open Database and relaxing it with the learned potential PET-OMat"}, "values": {"sites": {"Ca1": {"Vzz_1e21_V_per_m2": 1.6, "asymmetry": 0.47, "isotope": "43Ca", "quadrupole_coupling_size_MHz": 1.58, "highest_NQR_line_MHz": 0.33}, "Ca2": {"Vzz_1e21_V_per_m2": 1.22, "asymmetry": 0.05, "isotope": "43Ca", "quadrupole_coupling_size_MHz": 1.2, "highest_NQR_line_MHz": 0.257}, "Cd": {"Vzz_1e21_V_per_m2": 7.65, "asymmetry": 0.09}, "Sb": {"Vzz_1e21_V_per_m2": -15.6, "asymmetry": 0.47, "Vzz_axis": "at 83° to its shortest bond (to Cd)", "isotope": "121Sb", "quadrupole_coupling_size_MHz": 205, "highest_NQR_line_MHz": 59.0}, "P": {"Vzz_1e21_V_per_m2": 4.72, "asymmetry": 0.21}}}, "ground_state": {"method": "r²SCAN+rVV10", "program": "dft", "energy_above_hull_meV_per_atom": 16, "magnetic_order": "none"}, "notes_on_the_results": {"notes": ["By Löwdin's projections, Sb's p orbital along the axis of Vzz holds 1.52 electrons, and the two across it 1.42 each on average. These counts move charge from anions to cations, so they compare only between sites with like neighbours, and to about 0.03 electron. In our tests an imbalance of under 0.2 electron followed the gradient poorly."]}, "run_times": {"this_property": ["r²SCAN+rVV10 single point with electric field gradients (10 atoms, 162 k-points): 55 s on 4 vCPUs (Intel Xeon).", "r²SCAN+rVV10 single point (10 atoms, 162 k-points): 75 s on 4 vCPUs (Intel Xeon).", "Together these used 8.7 vCPU-minutes."]}}